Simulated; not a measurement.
{"formula": "ZrTiNi", "space_group": "P4/nmm", "property": "Bader charges", "method": {"name": "r²SCAN, with Bader's analysis of the density", "program": "our DFT code", "known_error": "In our tests on over 100 crystals, our DFT code's and VASP's mean charges of an element differed by 0.01 e in the median, and by about 0.3 e at most, in perchlorates, where our DFT code's match a calculation with all the electrons."}, "notes": ["A Bader charge is not an oxidation state: in a salt it's usually smaller, and in an alloy it also counts how the atoms share the space.", "Our own script averages the atoms' charges, and gives any maximum of the density on a bond between two like atoms of a non-metal or metalloid to those atoms.", "Electrons between the atoms, as in an electride, count as an atom's unless the density has a maximum there."], "caution": "The crystal's structure or ground state is in some doubt; see the notes after the results.", "structure": {"origin_choice": 2, "cell": {"a": 4.144, "c": 6.029}, "sites": [["Zr", "2c", 0.25, 0.25, 0.3774], ["Ti", "2a", 0.75, 0.25, 0], ["Ni", "2c", 0.25, 0.25, 0.7853]], "relaxed_in": "r²SCAN", "starting_structure": "a calculated one from the Alexandria database"}, "values": {"mean_charges_e": {"Zr": 1.19, "Ti": 1.14, "Ni": -2.33}, "mean_basin_volumes_Å3": {"Zr": 17.4, "Ti": 11.2, "Ni": 23.2}}, "ground_state": {"method": "r²SCAN", "program": "our DFT code", "energy_above_hull_meV_per_atom": 16, "magnetic_order": "none"}, "notes_on_the_results": {"notes": ["The remaining notes are on the crystal's structure and ground state.", "The crystal lies 16 meV per atom above another structure of this formula, one built by analogy with a form of ZrNiSi, in space group Pnma."]}, "run_times": {"this_property": ["Our DFT code, r²SCAN single point with Bader charges (6 atoms, 864 k-points): 28 s on 4 vCPUs (Intel Xeon)."]}}